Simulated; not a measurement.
{"formula": "Ru2Ge3", "space_group": "Pbcn", "property": "point defect", "of": {"defect": "Al on Ge's site", "site": ["Ge", "8d", 0.1749, 0.0666, 0.5878]}, "method": {"name": "HSE06 supercell at one k-point, with the atoms relaxed from where r²SCAN left them after a search in PBEsol, and corrected for its size, with r²SCAN's changes of energy in a larger supercell of 160 atoms", "program": "VASP 6.6.1, with our DFT code for the band gap and the permittivities, and pydefect 0.10.1 for the correction", "known_error": "Only two deep acceptors' levels were checked, which were 0.06 and 0.13 eV deeper than measured; those tests had no larger supercell and no relaxation in the hybrid."}, "notes": ["This method can miss carriers that trap themselves on low-spin Co in its oxides, so it may miss one on Ru here, and a shallow level may in truth be deep.", "Only the nearest neighbours are listed, so longer bonds may be left out. An element's sites are numbered in the order in which the structure lists them.", "A shallow level's depth isn't the hybrid's own, since the model takes its mass and permittivity from the study in r²SCAN.", "The remaining notes are on the crystal's structure and ground state.", "In an intermetallic compound, boride, carbide or silicide of a transition metal, the gap in r²SCAN can be too wide as well as too narrow."], "caution": "Some of these results are doubtful; see the notes after them.", "structure": {"cell": {"a": 11.462, "b": 9.248, "c": 5.726}, "sites": [["Ru", "4c", 0, 0.0434, 0.25], ["Ru", "4c", 0, 0.5741, 0.25], ["Ru", "8d", 0.2462, 0.1877, 0.2414], ["Ge", "8d", 0.074, 0.2158, 0.9591], ["Ge", "8d", 0.1344, 0.3989, 0.4025], ["Ge", "8d", 0.1749, 0.0666, 0.5878]], "relaxed_in": "r²SCAN", "starting_structure": "a calculated one from the Materials Project"}, "values": {"host_band_gap_eV": 0.87, "stable_charges": [0, -1], "transition_levels": [{"charges": "0/-1", "above_valence_band_eV": 0.0, "below_conduction_band_eV": 0.87, "kind": "shallow acceptor"}]}, "ground_state": {"method": "r²SCAN", "program": "our DFT code", "energy_above_hull_meV_per_atom": 0, "magnetic_order": "none"}, "notes_on_the_results": {"notes": ["Charges from +1 to −1 were calculated, in a supercell of 80 atoms whose images lie 10.9 Å apart. There, at one mean-value k-point, away from Γ, VASP relaxed 50 defect structures with PBEsol, and then, with r²SCAN, the best at each charge that the defect held. A relaxation stops, often at its first step in the second functional, once it is predicted to gain under 4 meV more in the first or 8 meV in the second, and that gain is counted. One that runs out of steps may have up to 50 meV left. The size correction (after Kumagai and Oba) uses a static permittivity of 57 to 106 by axis, from our DFT code's perturbation theory with r²SCAN. That functional gives this crystal a direct gap of only 0.53 eV, so the permittivity is a rough one, from a coarse k-mesh that avoids the points of high symmetry. Each of three sites of Ge had its own search through the charges. The numbers here are for the site Ge3, on which the defect costs least in r²SCAN, to within 0.05 eV, at a charge of −1.", "VASP then relaxed the perfect cell and two of the defect's structures in HSE06, on the same lattice. The perfect cell's atoms moved by up to 0.01 Å, which gained 0.01 eV, and the defect's structures were given the same moves beforehand. The valence-band top is the perfect cell's highest level, moved by r²SCAN's step from its k-point to the true top, and the gap of 0.9 eV is HSE06's by our DFT code.", "With r²SCAN, VASP also relaxed the states that are stable or nearly so in a larger supercell, of 160 atoms whose images lie 14.7 Å apart, and corrected them likewise. That changed their energies by −0.01 eV at −1. HSE06 wasn't run in that cell, and its energies at those charges are given the same changes.", "As the Fermi level rises through the gap, the defect's charge goes from 0 to −1. (0/−1) is shallow: no deeper state of its hole was found, and a hydrogen-like model with a calculated band mass of 0.26 free-electron masses binds it by under 0.01 eV. No positive state was found to be stable in the gap.", "Counting from the valence-band top, the study from r²SCAN's energies, in the same gap, has (0/−1) shallow, under 0.01 eV from the valence-band top by a hydrogen-like model.", "At a charge of −1, it has 5 Ru at 2.44 to 2.76 Å and 4 Ge at 2.74 to 2.91 Å, where Ge had 5 Ru at 2.42 to 2.79 Å and 4 Ge at 2.78 to 2.95 Å.", "In HSE06 some of the charge is in a band at a charge of 0, so that state is left out.", "The defect's own relaxation in HSE06 gained 0.01 eV at −1.", "The levels on the other sites are only for information, and are from r²SCAN's energies in the first supercell, counted from HSE06's valence-band top. On Ge1 it costs 0.19 eV more in mid-gap, and has (0/−1) shallow, under 0.01 eV from the valence-band top by a hydrogen-like model. On Ge2 it costs 0.28 eV more in mid-gap, and has (0/−1) shallow, under 0.01 eV from the valence-band top by a hydrogen-like model.", "These further numbers aren't settled. A state at a charge of 0 isn't counted, since some of the charge is in a band. If it is counted, then by HSE06's own states, at 0 and −1, (0/−1) lies 0.27 eV inside the valence band. The energy of so spread a hole depends on the cell. At its one k-point, the perfect crystal's highest filled level lies 0.45 eV below the valence-band top, and the hole gains up to 0.11 eV by exchange with itself."]}, "run_times": {"this_property": ["Our DFT code, r²SCAN single point (40 atoms, 16 k-points): 32 s on 4 vCPUs (AMD EPYC).", "Our DFT code, HSE06 single point with band energies (40 atoms, 16 k-points, bands at 4 k-points): 6.2 min on 32 vCPUs (AMD EPYC).", "Our DFT code, r²SCAN single point with band energies (40 atoms, 32 k-points, bands at 4 k-points): 18 s on 16 vCPUs (AMD EPYC).", "Our DFT code, r²SCAN DFPT permittivity and Born charges with their ground state (40 atoms, 16 k-points): 25 min on 16 vCPUs (AMD EPYC).", "Our DFT code, r²SCAN DFPT Γ-point phonons with their ground state (40 atoms, 16 k-points): 6.5 h on 16 vCPUs (AMD EPYC).", "pydefect, finite-size charge corrections, 49 runs: 2 to 3 s each on 4 vCPUs, summing to 1.8 min.", "Its runs, timed or not, include those on the perfect crystal, and the semilocal search for the defect's structures."]}}